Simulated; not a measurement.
{"formula": "Sr2(CN2)Cl2", "space_group": "C2/m", "property": "lattice thermal conductivity", "of": {"temperature_K": 300}, "method": {"name": "the phonons' Boltzmann equation with three-phonon, four-phonon and isotope scattering, and wave-like tunnelling between branches, on forces from r²SCAN", "program": "The DFT code, phono3py 4.13 and FourPhonon 1.3, with our own scripts for the force constants", "known_error": "In our test of r²SCAN near 300 K on 44 crystals that are bonded in three dimensions, it lay typically 13% above single crystals' measured values and 50% above polycrystals', and one in ten was off by a factor of 2."}, "notes": ["The conductivity is a mean over directions, for the perfect lattice as it is at 0 K, whether or not that survives to this temperature.", "The force constants were fitted to the forces in 206 randomly displaced supercells, with Born charges found by perturbation theory with r²SCAN.", "The strongest bonds set the cubic forces' share, which says little of a loosely held atom.", "The carriers' medians are weighted by the heat that each mode carries, and that of the free path needn't be the product of the other two. These medians follow whichever modes still carry the heat, so more scattering can raise them.", "Branches are counted from the lowest at each wavevector.", "The phonons' mesh has 1,638 wavevectors, and a listed mode's share of the heat is that of all its equivalent wavevectors together. The modes nearest Γ also stand for the longer waves that the mesh misses, so their shares, and those of the lowest frequencies, depend on the mesh.", "Tunnelling between branches is in the conductivity, and is left out of the shares of the heat and of the medians.", "Wavevectors q are in the reciprocal axes of the conventional cell.", "The remaining notes are on the crystal's structure and ground state.", "The gap in r²SCAN is typically 20 to 30% too narrow, by our tests."], "caution": "Some of these results are doubtful; see the notes after them.", "structure": {"cell": {"a": 9.655, "b": 4.267, "c": 7.275, "beta": 97.98}, "sites": [["Sr", "4i", 0.3179, 0, 0.2284], ["C", "2a", 0, 0, 0], ["N", "4i", 0.1151, 0, 0.946], ["Cl", "4i", 0.37, 0, 0.6488]], "relaxed_in": "r²SCAN", "starting_structure": "a measured one from the Crystallography Open Database"}, "values": {"conductivity_W_per_m_K": 4.2, "conductivity_by_axis_W_per_m_K": {"a": 4.7, "b": 4.5, "c": 3.6}, "principal_conductivities_W_per_m_K": [3.4, 4.5, 4.8], "isotopically_pure_conductivity_W_per_m_K": 4.3, "conductivity_in_100_nm_grains_W_per_m_K": 3.0, "conductivity_by_axis_within_one_100_nm_grain_W_per_m_K": {"a": 3.4, "b": 3.2, "c": 2.6}, "frequency_below_which_heat_is_carried_in_100_nm_grains_cm-1": {"50%": 71, "90%": 145}, "percent_of_heat_by_the_lowest_three_branches_in_100_nm_grains": 69, "lattice_thermal_diffusivity_mm2_per_s": 2.7, "isochoric_heat_capacity_MJ_per_m3_K": 1.58, "heat_carriers": {"median_free_path_nm": 21, "median_speed_km_per_s": 2.3, "median_lifetime_ps": 7.8, "percent_of_heat_capacity_that_carries_half_the_heat": 2.2}, "frequency_below_which_heat_is_carried_cm-1": {"50%": 57, "90%": 128}, "percent_of_heat_by_frequency_cm-1": {"0 to 20": 11, "20 to 40": 23, "40 to 60": 19, "60 to 80": 16, "80 to 100": 11, "100 to 120": 8, "120 to 140": 4, "140 to 160": 3, "over 160": 5}, "percent_of_heat_by_branch": {"1": 26, "2": 25, "3": 27, "4": 7, "5": 5, "6": 2, "7 to 21": 9}, "modes_that_carry_the_most_heat": [{"branch": 3, "at": "q = (0, 1/13, 0)", "equivalent_wavevectors": 2, "frequency_cm-1": 27, "speed_km_per_s": 4.4, "lifetime_ps": 58, "percent_of_heat": 2.0}, {"branch": 2, "at": "q = (0, 1/13, 0)", "equivalent_wavevectors": 2, "frequency_cm-1": 14, "speed_km_per_s": 2.4, "lifetime_ps": 160, "percent_of_heat": 1.7}, {"branch": 3, "at": "q = (1/7, 1/13, 0)", "equivalent_wavevectors": 4, "frequency_cm-1": 36, "speed_km_per_s": 4.6, "lifetime_ps": 29, "percent_of_heat": 1.7}, {"branch": 3, "at": "q = (1/7, 0, −1/9)", "equivalent_wavevectors": 2, "frequency_cm-1": 37, "speed_km_per_s": 5.6, "lifetime_ps": 37, "percent_of_heat": 1.6}, {"branch": 1, "at": "q = (1/7, 0, 0)", "equivalent_wavevectors": 2, "frequency_cm-1": 11, "speed_km_per_s": 2.1, "lifetime_ps": 240, "percent_of_heat": 1.6}, {"branch": 3, "at": "q = (1/7, 0, 0)", "equivalent_wavevectors": 2, "frequency_cm-1": 27, "speed_km_per_s": 5.5, "lifetime_ps": 37, "percent_of_heat": 1.5}, {"branch": 3, "at": "q = (0, 1/13, 1/9)", "equivalent_wavevectors": 4, "frequency_cm-1": 35, "speed_km_per_s": 4.3, "lifetime_ps": 24, "percent_of_heat": 1.3}, {"branch": 2, "at": "q = (0, 0, 1/9)", "equivalent_wavevectors": 2, "frequency_cm-1": 15, "speed_km_per_s": 3.0, "lifetime_ps": 90, "percent_of_heat": 1.2}], "heat_capacity_weighted_anharmonic_linewidth_percent_of_frequency": 1.9, "cubic_forces_at_classical_thermal_displacements_percent_of_harmonic": 17, "four_phonon_percent_of_heat_carrying_phonons_scattering": 12, "tunnelling_percent_of_conductivity": 3}, "ground_state": {"method": "r²SCAN", "program": "dft", "energy_above_hull_meV_per_atom": 0, "magnetic_order": "none"}, "notes_on_the_results": {"notes": ["The direction of the lowest principal value lies 12° from the normal to a and b.", "The conductivity would be 2% lower in the relaxation-time approximation.", "Our own correction for the longest sound waves, which phono3py's mesh samples poorly, gives 10% of the conductivity.", "The grains' walls are taken to scatter every phonon. The conductivity in grains includes 0.14 W/(m K) of tunnelling, which was calculated again with the walls' scattering added to the modes' widths. The values by axis within one grain include tunnelling.", "Tunnelling isn't calculated again for the mean value with one isotope of each element, but is held at 0.14 W/(m K).", "No value is given without four-phonon scattering, since it came out over three times as high or unphysical, as can happen where a mode has almost no three-phonon decay on the mesh.", "By the fitted force constants, the lowest optical mode at Γ is 91 cm⁻¹, moving the atoms mostly along b, with 72% of its kinetic energy on Sr and 24% on Cl; and the lowest mode of the waves that double the cell, at q = (0, 0, 1/2), is 38 cm⁻¹, moving the atoms mostly along b, with 68% of its kinetic energy on Sr, 16% on Cl and 11% on N. Under 40 cm⁻¹ the fit can be off by tens of cm⁻¹, and can hide a weak instability. A mode can be low because its atoms are heavy, so these shares needn't show which atom is held most loosely.", "A separate calculation of its harmonic spectrum, by frozen waves, found no imaginary mode at its own wavevectors."]}, "run_times": {"this_property": ["Drawing of randomly displaced supercells: 2 s on 4 vCPUs (AMD EPYC).", "r²SCAN single point, 208 runs: from 8 s (21 atoms, 9 k-points) to 26 s (35 atoms, 2×2×2 k-mesh) on 4 vCPUs (AMD EPYC), summing to 51 min.", "r²SCAN single point, 2 runs (35 atoms, 12 k-points): 9 s each on 16 vCPUs (AMD EPYC).", "r²SCAN DFPT permittivity and Born charges with their ground state (7 atoms, 72 k-points, further k-points of its own for the field's response): 8 s on 16 vCPUs (AMD EPYC).", "phono3py and FourPhonon, phonon Boltzmann transport with three-phonon scattering and randomly sampled four-phonon processes, after a fit of force constants to given forces (7 atoms, 1,638 three-phonon q-points): 5.4 min on 16 vCPUs (AMD EPYC).", "Together these used 5.0 vCPU-hours."]}}